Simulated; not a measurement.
{"formula": "AgBiSe2", "space_group": "R-3m", "property": "refractive index and optical absorption", "method": {"name": "r²SCAN+rVV10 by independent particles, moved to HSE06's gap, without excitons, local fields, phonons or spin–orbit coupling", "program": "dft", "known_error": "In our tests on 54 crystals with direct gaps over 1.2 eV, it missed the refractive index measured below the gap by 3% on average, while Abbe numbers were about a quarter too high, and absorption near the edge was often only half the measured."}, "notes": ["If p, d or f levels of Bi form a band edge, spin–orbit coupling mixes them, which can shrink the spread between polarisations.", "The onsets share the error of HSE06's gap. In our tests on 56 compounds of Tl, Pb or Bi, HSE06 without spin–orbit coupling missed the measured gap by 0.5 eV on average, and was usually too wide.", "Coordinates of k are in the reciprocal axes of the conventional cell.", "The remaining notes are on the crystal's structure and ground state.", "A crystal with this formula and space group has been made, but this one began from another, predicted structure, and needn't have the same arrangement of atoms.", "r²SCAN+rVV10 puts Cu's and Ag's filled d levels too high, so such a compound's gap is typically 0.6 to 1.1 eV too narrow, and can close.", "With spin–orbit coupling a gap in r²SCAN+rVV10 is usually too narrow, so it needn't be nearer the real one than the gap without."], "caution": "Some of these results are doubtful; see the notes after them.", "values": {"refractive_index_at_long_wavelengths": 3.09, "electronic_permittivity": 9.52, "refractive_index_at_589_nm": 3.81, "refractive_index_at_589_nm_by_polarisation": {"across c": 3.93, "along c": 3.55}, "birefringence_at_long_wavelengths": 0.005, "birefringence_at_589_nm": 0.378, "abbe_number": null, "onset_of_direct_absorption_at_1_per_μm_eV": 2.19, "onset_above_band_gap_eV": 0.52, "onset_of_direct_absorption_at_10_per_μm_eV": 2.43, "direct_absorption_at_589_nm_per_μm": 0, "efficiency_of_an_ideal_solar_cell_0.5_μm_thick_by_direct_absorption_percent": 13.3}, "structure": {"cell": {"a": 4.247, "c": 24.24}, "sites": [["Ag", "3a", 0, 0, 0], ["Bi", "3b", 0, 0, 0.5], ["Se", "6c", 0, 0, 0.1009]], "relaxed_in": "r²SCAN+rVV10", "starting_structure": "a calculated one from the Alexandria database"}, "ground_state": {"method": "r²SCAN+rVV10", "program": "dft", "energy_above_hull_meV_per_atom": 150, "magnetic_order": "none"}, "notes_on_the_results": {"notes": ["Every transition is moved up by 0.38 eV, which makes the least direct gap 2.19 eV, as in HSE06. The band gap in HSE06 is 1.67 eV, and without phonons nothing is absorbed between the two.", "The transition across r²SCAN+rVV10's least direct gap, at a point near k = (0.24, 0, 0.51), is allowed: its Kane energy 2|p|²/m is 1.36 eV, as a mean over polarisations (2.0 across c and 0.02 along c).", "Some polarisation reaches 1 per μm at 2.19 eV, and at 2.50 eV all of them do, a spread of 0.32 eV. By axis, it is first reached at 2.19 eV across c and 2.50 eV along c.", "Up to 9 eV, the mean ε₂, smoothed by 0.1 eV, has a peak of 19 at 4.0 eV.", "The mean index rises by 0.9362 from 656 to 486 nm, for an Abbe number of 3.0, which doesn't count, since the crystal absorbs at or near those wavelengths.", "Sunlight (AM1.5G) offers 23.2 mA/cm² above the band gap of 1.67 eV, of which a film 500 nm thick on a mirror, with no reflection at its front, absorbs 10.6 by direct transitions. With only the radiative loss of a perfect absorber with that gap, a film's efficiency would be 13.3%. With so indirect a gap a real film also absorbs with a phonon's help, as silicon does, and could be far more efficient.", "Spin–orbit coupling, which is left out, narrows the least direct gap by 0.56 eV, and may move the onsets by as much. The absorption at 589 nm could then be much stronger. A solar cell's efficiency could be far from this one.", "The remaining notes are on the crystal's structure and ground state.", "The crystal lies 150 meV per atom above another structure of this formula, one from the Materials Project in space group R-3m too but with its atoms arranged differently."]}, "run_times": {"this_property": ["HSE06 single point with band energies, 2 runs (4 atoms, 196 k-points): 21 s (bands at 1 k-point) and 26 s (bands at 5 k-points) on 16 vCPUs (Intel Xeon).", "r²SCAN+rVV10 single point with independent-particle optics (4 atoms, 196 k-points, 56 bands, k·p interpolation between the k-points): 36 s on 4 vCPUs (Intel Xeon).", "r²SCAN+rVV10 single point with independent-particle optics (4 atoms, 196 k-points, 1 k-point for the optics, 9 empty bands): 14 s on 4 vCPUs (Intel Xeon).", "Together these used 16 vCPU-minutes."]}}